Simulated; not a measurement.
{"formula": "ZrPtGe", "space_group": "Pnma", "property": "dilute substitutional solute", "of": {"solute": "Ga"}, "method": {"name": "r²SCAN supercell, relaxed in a fixed cell and corrected for its strain", "program": "dft", "known_error": "In pure non-magnetic metals, plain r²SCAN missed 22 measured heats of solution by 0.13 eV on average and up to 0.5, 32 changes of volume by 0.6 Å³ and up to 3.8, with transition metals' the worst, and 18 bindings with a vacancy by 0.07 eV and up to 0.2, and all three heats at saturation were 0.3 to 0.7 eV too high; no compound was checked."}, "notes": ["One atom of Ga took the place of one of Ge or Pt or Zr in a supercell of 48 atoms that repeats every 10.2 Å, and the atoms were relaxed in the fixed cell. Each of three unlike sites was calculated.", "The values leave out spin–orbit coupling.", "The remaining notes are on the crystal's structure and ground state.", "A real form can lie above another if it is made at high pressure or temperature. DFT can also misrank two forms, as r²SCAN puts rutile above anatase, and hcp Co above bcc."], "values": {"replaces": "Ge", "heat_of_solution_from_its_element_eV": -0.63, "chemical_potential_of_the_replaced_atom_for_that_heat_from_its_element_eV": -0.78, "heat_of_solution_at_saturation_eV": 0.19, "change_of_volume_Å3_per_solute_atom": 0.3}, "structure": {"cell": {"a": 6.694, "b": 3.987, "c": 7.699}, "sites": [["Zr", "4c", 0.0271, 0.25, 0.1831], ["Pt", "4c", 0.1443, 0.25, 0.5642], ["Ge", "4c", 0.2543, 0.25, 0.8791]], "relaxed_in": "r²SCAN", "starting_structure": "a measured one from the Crystallography Open Database"}, "ground_state": {"method": "r²SCAN", "program": "dft", "energy_above_hull_meV_per_atom": 58, "magnetic_order": "none"}, "notes_on_the_results": {"notes": ["Its heat of solution on Ge is −0.63 eV, counted from α-Ga (space group Cmce), so dissolving it gives off heat. That is for the growth of the host that favours the solute most, with a chemical potential, counted from the element at 0 K, of −0.78 eV for Ge, in equilibrium with solid ZrPt from the Materials Project. The heat would be 0.84 eV on Pt and 1.69 eV on Zr, in the growth that favours each. So those differences needn't be site preferences. The Ga prefers the site of Ge to that of Pt by 1.82 eV where the host is grown poorest in Ge, the site of Ge to that of Pt by 0.82 eV where it is poorest in Pt, and the site of Ge to that of Pt by 1.51 eV where it is poorest in Zr. At saturation the heat on Ge is 0.19 eV, with chemical potentials, counted from the elements at 0 K, of −0.22 eV for Ga and −0.18 eV for Ge, in equilibrium with solid ZrPtGa from the Materials Project. The higher the heat at saturation, the less dissolves.", "With the Ga on Ge, relaxing moves the nearest atoms: 4 Pt by under 0.01 Å; 5 Zr by under 0.01 Å. The Ga ends 0.03 Å off the site, and as nearest neighbours has 4 Pt at 2.53 to 2.63 Å and 5 Zr at 2.79 to 2.89 Å. By the cell's stress and the host's bulk modulus, each atom of Ga would swell the crystal by 0.3 Å³, or 2% of a mean atom's volume. This state has no moments, and no run started with one on the solute.", "On Pt the Ga would change the volume by +1.6 Å³, and has 4 Ge at 2.52 to 2.74 Å, 6 Zr at 3.01 to 3.17 Å and 2 Pt at 3.08 Å. On Zr it would change the volume by +0.4 Å³, and has 5 Ge at 2.57 to 2.97 Å, 6 Pt at 2.76 to 3.45 Å and 3 Zr at 3.18 to 3.32 Å.", "No site between the atoms was calculated. Each cell was relaxed again after the Ga had been pushed 0.3 Å off its place, so that no symmetry could hold it. That gained no more than 0.02 eV. A lower form may still have been missed. Zero-point motion and the entropy of vibrations are left out.", "The remaining notes are on the crystal's structure and ground state.", "The crystal lies 58 meV per atom above another structure of this formula, one built by analogy with a form of TiPtGe, in space group F-43m."]}, "run_times": {"this_property": ["Choice of a supercell: 3 s on 16 vCPUs (AMD EPYC).", "r²SCAN single point, 9 runs: from 16 s (12 atoms, 768 k-points) to 2.7 min (48 atoms, 192 k-points) on 16 vCPUs (AMD EPYC), summing to 11 min.", "r²SCAN relaxation in a fixed cell, 9 runs (48 atoms, 3×3×3 k-mesh): from 37 s (4 steps) to 79 s (6 steps) on 16 vCPUs (AMD EPYC), summing to 8.2 min.", "Together these used 5.1 vCPU-hours.", "Its runs, timed or not, include those on the perfect crystal, but not any shared ones behind its elements' energies and its competing phases."]}}